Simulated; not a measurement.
{"formula": "K2PdSe2", "space_group": "Immm", "property": "dielectric response", "method": {"name": "r²SCAN perturbation theory for the field, and r²SCAN+rVV10 finite displacements for the vibrations, at 0 K", "program": "dft", "known_error": "In our tests against measurements, in r²SCAN, electronic permittivities over 5, in transition metals' compounds, were typically 16% too high (12 crystals), and static ones under 20 in those compounds were 13% off (10, mostly measured at room temperature)."}, "notes": ["In our tests on crystals that have gaps under 1.5 eV and no Pb or Bi, the electronic permittivity was up to 40% off.", "The indices and the reflectance, at normal incidence, hold well below the gap and above the vibrations, and the polarisability is by Clausius and Mossotti's relation. A single permittivity is a mean over directions, and the single index and the reflectance follow from the mean electronic permittivity. The principal indices are listed lowest first, and the birefringence is their spread.", "Tensors have x along a and y in the plane of a and b, and a Born tensor is that of the atom at its site's listed position, with a row for each direction of the field.", "The listed frequencies are harmonic, at Γ and transverse, with each degenerate set given once. Stability away from Γ wasn't calculated."], "caution": "The crystal's structure or ground state is in some doubt; see the notes after the results.", "structure": {"cell": {"a": 3.752, "b": 7.364, "c": 9.572}, "sites": [["K", "4i", 0, 0, 0.3033], ["Pd", "2b", 0, 0.5, 0.5], ["Se", "4g", 0, 0.2227, 0]], "relaxed_in": "r²SCAN+rVV10", "starting_structure": "a calculated one from the Materials Project"}, "values": {"static_permittivity": 9.04, "electronic_permittivity": 5.92, "ionic_permittivity": 3.12, "refractive_index": 2.43, "principal_refractive_indices": [1.885, 2.314, 2.976], "birefringence": 1.091, "reflectance_below_the_gap": 0.174, "electronic_polarisability_Å3_per_formula_unit": 19.6, "static_permittivity_tensor": [[12.8, 0, 0], [0, 8.64, 0], [0, 0, 5.64]], "electronic_permittivity_tensor": [[8.86, 0, 0], [0, 5.36, 0], [0, 0, 3.55]], "born_charges_e": [{"site": "K", "mean": 1.19, "tensor": [[1.04, 0, 0], [0, 1.22, 0], [0, 0, 1.32]]}, {"site": "Pd", "mean": 0.68, "tensor": [[2.65, 0, 0], [0, 0.15, 0], [0, 0, -0.75]]}, {"site": "Se", "mean": -1.54, "tensor": [[-2.37, 0, 0], [0, -1.3, 0], [0, 0, -0.94]]}], "infrared_active_frequencies_cm-1": [95, 103, 121, 150, 229, 234], "permittivity_that_each_adds": [0.85, 1.03, 0.16, 0.54, 0.48, 0.07], "other_optical_frequencies_cm-1": [66, 86, 135, 135, 166, 202], "highest_polar_longitudinal_frequency_cm-1": 248}, "ground_state": {"method": "r²SCAN+rVV10", "program": "dft", "energy_above_hull_meV_per_atom": 0, "magnetic_order": "none"}, "notes_on_the_results": {"notes": ["Of the 3.12 that the ions add to the mean permittivity, 1.03 comes from the vibration at 103 cm⁻¹ (kinetic energy 76% K and 15% Pd), 0.85 from that at 95 cm⁻¹ (77% K, 12% Se and 11% Pd) and 0.54 from that at 150 cm⁻¹ (58% K and 40% Se). The polar vibrations' mean frequency, weighted by what each adds and taken over inverse squares, is 115 cm⁻¹.", "The lowest optical vibration's kinetic energy is 78% Se and 22% K, and the highest one's 54% Pd and 45% Se.", "The structure's symmetry forbids piezoelectricity.", "The remaining notes are on the crystal's structure and ground state.", "Learned potentials relaxed some other structures of this formula and put them higher, and DFT didn't calculate them, so one may still be lower.", "At its size, the gap in r²SCAN+rVV10 is typically 20 to 40% too narrow, by our tests, and can be under half the real one."]}, "run_times": {"this_property": ["r²SCAN+rVV10 finite-difference Γ-point phonons with their ground state (5 atoms, 135 k-points): 26 s on 16 vCPUs (AMD EPYC).", "r²SCAN DFPT permittivity and Born charges with their ground state (5 atoms, 135 k-points, further k-points of its own for the field's response): 55 s on 4 vCPUs (AMD EPYC).", "Together these used 11 vCPU-minutes."]}}